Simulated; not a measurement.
{"formula": "Mn2FeF8", "space_group": "I-42m", "property": "magnetic ground state among collinear orders", "method": {"name": "r²SCAN+U (U = 1.7 eV on Mn and 2.5 eV on Fe)", "program": "dft", "known_error": "On oxides and halides with a U in our tests, it told rightly whether a magnet has a net moment or is an antiferromagnet in 158 of 184, missed measured ordered moments by 0.3 μB on average, and gave an order to 10 of 11 that really have none. Its competing phases and elements may have used any of our builds. Put on one zero, their energies agreed within 0.13 meV per atom in nine of ten, but about one magnetic run in fifty ended in another state."}, "notes": ["The moments are spins alone, and a site's is that within a sphere whose radius is about 0.4 of its atom's shortest bond.", "A label such as F2 counts that element's sites, in the structure's order.", "The polarisation is averaged over about 0.1 eV."], "caution": "Some of these results are doubtful; see the notes after them.", "structure": {"cell": {"a": 4.714, "c": 11.125}, "sites": [["Mn", "4e", 0, 0, 0.3243], ["Fe", "2a", 0, 0, 0], ["F", "8i", 0.2086, 0.2086, 0.185], ["F", "8i", 0.2372, 0.2372, 0.4385]], "relaxed_in": "r²SCAN+U (U = 1.7 eV on Mn and 2.5 eV on Fe)", "starting_structure": "a calculated one from the Open Quantum Materials Database"}, "values": {"magnetic_order": "ferrimagnetic", "kind_of_order_is_decided_in_this_method": false, "net_moment_μB_per_formula_unit": 4.0, "magnetisation_T": 0.38, "site_moments_μB": {"Mn": 3.77, "Fe": -3.97, "F2": -0.08}, "spin_polarisation_at_fermi_level_percent": 100, "whole_band_gap_of_the_insulating_spin_eV": 6.87, "list_of_orders": [{"order": "the ground state's order (spins opposed in all of the Fe–Mn pairs at 3.61 Å, none of the Mn–Mn pairs at 3.72 Å, all of the bridged Fe–Mn pairs at 3.88 Å and none of the Mn–Mn pairs at 3.95 Å)", "energy_meV_per_magnetic_atom": -69}, {"order": "spins opposed in half of the Fe–Mn pairs at 3.61 Å, half of the Mn–Mn pairs at 3.72 Å, all of the bridged Fe–Mn pairs at 3.88 Å and all of the Mn–Mn pairs at 3.95 Å", "energy_meV_per_magnetic_atom": -32}, {"order": "spins opposed in all of the Fe–Mn pairs at 3.61 Å, half of the Mn–Mn pairs at 3.72 Å, half of the bridged Fe–Mn pairs at 3.88 Å and all of the Mn–Mn pairs at 3.95 Å", "energy_meV_per_magnetic_atom": -12.6}, {"order": "parallel spins", "energy_meV_per_magnetic_atom": 0}]}, "ground_state": {"method": "r²SCAN+U", "program": "dft", "energy_above_hull_meV_per_atom": 66}, "notes_on_the_results": {"notes": ["By their coarse meshes of k-points, the list's energies can be several meV off.", "Spins are opposed in all of the Fe–Mn pairs at 3.61 Å and in none of the Mn–Mn pairs at 3.72 Å. The pairs that F bridges at over 140° are Fe–F–Mn at 3.86 Å (163°), all opposed.", "This is the lowest state found from ten collinear starts. The list's distances and energies, per Mn or Fe atom, are from rougher runs with fewer k-points, on the structure relaxed from parallel spins. With the two compared states relaxed and with the full k-points, this state lies 75 meV per Mn or Fe atom below parallel spins. The list leaves out further states, from −1.3 up.", "The electrons with a U may settle in several states, and this is the lowest that a search found in this cell.", "The ground state's Fermi level lies about 0.5 eV below a gap of about 0.9 eV, with 1 hole between them for every 11 atoms. It is a half-metal, with its gap in the minority spin.", "The crystal comes out as a metal with its U, which suits insulators: a U favours moments, and an order of charges or orbitals that would open a gap can be missed."]}}